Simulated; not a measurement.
{"formula": "Mg3Zr2TiN6", "space_group": "C2/m", "property": "Bader charges", "method": {"name": "r²SCAN, with Bader's analysis of the density", "program": "our DFT code", "known_error": "In our tests on over 100 crystals, our DFT code's and VASP's mean charges of an element differed by 0.01 e in the median, and by about 0.3 e at most, in perchlorates, where our DFT code's match a calculation with all the electrons."}, "notes": ["Sites are numbered by element in the order of the structure's list, and are given only where an element's atoms differ by 0.05 e or more.", "A Bader charge is not an oxidation state: in a salt it's usually smaller, and in an alloy it also counts how the atoms share the space.", "Our own script averages the atoms' charges, and gives any maximum of the density on a bond between two like atoms of a non-metal or metalloid to those atoms."], "structure": {"cell": {"a": 13.66, "b": 3.15, "c": 6.25, "beta": 102.65}, "sites": [["Mg", "2a", 0, 0, 0], ["Mg", "4i", 0.3379, 0, 0.6682], ["Zr", "4i", 0.3354, 0, 0.1729], ["Ti", "2c", 0, 0, 0.5], ["N", "4i", 0.1583, 0, 0.5819], ["N", "4i", 0.1676, 0, 0.0782], ["N", "4i", 0.4985, 0, 0.2684]], "relaxed_in": "r²SCAN", "starting_structure": "a calculated one from the Alexandria database"}, "values": {"mean_charges_e": {"Mg": 1.72, "Zr": 2.32, "Ti": 2.07, "N": -1.98}, "charges_of_unlike_sites_e": {"N1": -1.96, "N2": -2.03, "N3": -1.94}, "mean_basin_volumes_Å3": {"Mg": 4.8, "Zr": 10.2, "Ti": 7.6, "N": 14.8}}, "ground_state": {"method": "r²SCAN", "program": "our DFT code", "energy_above_hull_meV_per_atom": 31, "magnetic_order": "none"}, "notes_on_the_results": {"notes": ["The remaining notes are on the crystal's structure and ground state.", "At its size, the gap in r²SCAN is typically 20 to 40% too narrow, by our tests, and can be under half the real one."]}, "run_times": {"this_property": ["Our DFT code, r²SCAN single point with Bader charges (12 atoms, 288 k-points): 22 s on 4 vCPUs (AMD EPYC)."]}}